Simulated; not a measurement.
{"formula": "ZrNi15Sb4", "space_group": "P4/mmm", "property": "orbital make-up of the electronic states", "method": {"name": "r²SCAN, with Löwdin's projections of the states", "program": "our DFT code", "known_error": "In our tests on 61 crystals, our DFT code and VASP agreed within 0.05 eV on a centre and 1 point on a share nine times in ten, but another choice of orbitals often changes a share by 10 to 60% of itself, and typically moves a centre by 0.1 eV, or by 0.3 for an early metal's d and 0.7 for a metal's p."}, "notes": ["Our DFT code projects the states on free atoms' orbitals, made orthogonal by Löwdin's method, and our own script averages over energy, so counts and shares are approximate.", "A shell's centre is the mean energy of the middle 80% of its filled states, over all its element's atoms, and its marks are the means around their 10% and 90% points. Its count includes its share of the bonds, so a formally empty shell has one too.", "Energies are from the Fermi level, and states are counted down to −12 eV, or −17 for Zr 4d, Sb 5s and Sb 5p. A shell may have gaps between its marks, so its centre is a mean and needn't be a level. Weight in a distant band can pull a mark far out, and the centre too.", "Densities of states are of both spins, and are converged to about 5%, except beside narrow peaks and in dips. Those at the Fermi level are averaged over about 0.1 eV, so beside a steep edge they take in its tail.", "The rest of the states lies in shells that aren't named, such as most elements' outer s, or in no orbital, as between the atoms. Most metals' empty p shells aren't projected on, so their neighbours' counts and shares take in part of that weight.", "These states are calculated without spin–orbit coupling, which would split Sb 5p."], "caution": "The crystal's structure or ground state is in some doubt; see the notes after the results.", "values": {"filled_shells": {"Zr 4d": {"electrons_per_atom": 3.2, "centre_eV": -3.31, "lower_mark_eV": -5.0, "upper_mark_eV": -1.5}, "Ni 3d": {"electrons_per_atom": 8.9, "centre_eV": -2.09, "lower_mark_eV": -3.8, "upper_mark_eV": -0.8}, "Sb 5s": {"electrons_per_atom": 1.6, "centre_eV": -11.12, "lower_mark_eV": -12.8, "upper_mark_eV": -4.7}, "Sb 5p": {"electrons_per_atom": 3.6, "centre_eV": -5.48, "lower_mark_eV": -7.6, "upper_mark_eV": -2.4}}, "states_at_the_fermi_level_per_eV_per_atom": 0.76, "mean_states_per_eV_per_atom_in_ranges_from_the_fermi_level": {"−1.5 to 0 eV": 1.54, "−0.3 to 0 eV": 0.52, "0 to 0.3 eV": 0.77, "0 to 1.5 eV": 0.52}, "shares_at_the_fermi_level_percent": {"Ni 3d": 77, "Sb 5p": 15, "Zr 4d": 2, "Sb 5s": 1, "the rest": 5}, "states_at_the_fermi_level_per_eV_per_atom_of_its_element": {"Zr 4d": 0.29, "Ni 3d": 0.79, "Sb 5s": 0.019, "Sb 5p": 0.58}}, "structure": {"cell": {"a": 3.704, "c": 18.417}, "sites": [["Zr", "1a", 0, 0, 0], ["Ni", "1c", 0.5, 0.5, 0], ["Ni", "2e", 0, 0.5, 0.5], ["Ni", "2h", 0.5, 0.5, 0.2013], ["Ni", "2h", 0.5, 0.5, 0.3999], ["Ni", "4i", 0, 0.5, 0.101], ["Ni", "4i", 0, 0.5, 0.3001], ["Sb", "2g", 0, 0, 0.2005], ["Sb", "2g", 0, 0, 0.4001]], "relaxed_in": "r²SCAN", "starting_structure": "a calculated one from the Alexandria database"}, "ground_state": {"method": "r²SCAN", "program": "our DFT code", "energy_above_hull_meV_per_atom": 49, "magnetic_order": "ferromagnetic", "kind_of_order_is_decided_in_this_method": false}, "notes_on_the_results": {"notes": ["Within 1.5 eV of the Fermi level the density of states, per eV and atom and averaged over about 0.1 eV, is highest (4.00) at the lower end of that range. Within 1.5 eV of the Fermi level it is lowest (0.37) at the upper end of that range.", "The remaining notes are on the crystal's structure and ground state.", "The magnetic order is undecided, since the lowest states are too close to rank with confidence. DFT often gives a metal weak moments that the real one lacks, so this one's may not be real."]}, "run_times": {"this_property": ["Our DFT code, r²SCAN single point with density of states, 2 runs (20 atoms, 1,296-point k-mesh for the density of states, spin-polarised): 2.9 min (675 k-points) and 7.7 min (300 k-points) on 16 vCPUs."]}}